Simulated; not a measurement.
{"title": "Selective deposition: the packing of a layer of EtI [iodoethane] on amorphous Si₃N₄ with 4.3 NH₂ and 4.3 NH per nm²", "series": [{"series": "Selective deposition: a layer of EtI [iodoethane] on each surface", "what_changes": "the surface"}, {"series": "Selective deposition: a layer of each inhibitor on amorphous Si₃N₄ with 4.3 NH₂ and 4.3 NH per nm²", "what_changes": "the inhibitor"}], "layer": "a layer of C₂H₅ from EtI, held by C–N bonds, in place of some of the face's H", "equation": "EtI + H* → C₂H₅* + HI", "notation": "A star marks what is bound to the surface.", "method": {"slab": "The slab was cut from a glass that learned NEP potentials quenched from the melt, and that r²SCAN+rVV10 relaxed to zero stress. Its lower part is held, and the cut bonds there are capped with H. The learned PET-MAD-S 1.6 annealed both the glass and the slab's top, and r²SCAN+rVV10 then chose among several forms. For this record DFT relaxed all but the 39 held atoms of the slab's 105 (Si₃₁N₄₆H₂₈), in a periodic cell of 10.73 by 10.87 Å at 87° (1.16 nm²) that is 25 Å high.", "dft": "Plane-wave PAW DFT, with a cutoff of 510 eV (around which the plane waves fade out), the Γ point alone, Gaussian smearing of 0.01 eV and a dipole correction. Each gas is one molecule in a box, at the same cutoff. Structures were converged on r²SCAN+rVV10's own forces, nearly always to 0.04 eV/Å, and to 0.1 unless a doubt says otherwise, by our optimiser, in which a learned potential only chooses the next point. Each energy is then a single point with a search for lower electronic states, magnetic ones included. The values in HSE06-D3(BJ), optB88-vdW, rev-vdW-DF2 and ωB97M-V are such single points on r²SCAN+rVV10's structures, and not those methods' own minima or saddles.", "form": "Its form is the product of a first reaction on the clean face: exchange of its I with the face's N–H.", "search": "Molecules were added one at a time, from 477 starts in all, which the potential PET-MAD (PET-MAD-S 1.6, learned from r²SCAN without spin), with D3(BJ) added, relaxed and ranked. In that search each took the lowest site that was left, and the earlier ones kept theirs, though DFT may have preferred other sites at each coverage. The best were also annealed from 450 K with a second learned potential. At each listed coverage DFT took a few steps from the best few of each search, and relaxed the lowest. A lower packing may exist."}, "known_errors": ["This method's transition states missed our check against measurements: r²SCAN+rVV10 put 18 of 19, mostly of small molecules on silicon and metals, lower against the gas than experiments do, and was off by 0.38 eV on average (76% of their mean size, or 3.7 decades in a rate at 250 °C), and rev-vdW-DF2 by 0.30 eV (59%). A second check judged r²SCAN+rVV10's mean errors by pass marks that we fixed beforehand. Its measurements are mostly of small molecules, and its desorptions mostly of weakly bound ones, near 200 K. The 55 free-energy barriers to desorption from metals were 22% off, mostly too high, which passes, but is no better than guessing one value for all (rev-vdW-DF2 was 30% off, mostly too low, and misses). Without Au and Ag r²SCAN+rVV10's error is 32%, which would miss. The 31 on bare oxides and graphite were 18% off, which passes (rev-vdW-DF2 was 29% off, and misses). The 20 prefactors of desorption were 1.5 decades off, mostly too high, which only just passes, but is no better than guessing one value for all. The 16 free-energy barriers to a first reaction on metals were 26% off, mostly too low, which misses (rev-vdW-DF2 was 26% off, mostly too low, and misses). The 14 free-energy barriers to a layer's decomposition on metals were 51% off, mostly too high, which misses, and is no better than guessing one value for all (rev-vdW-DF2 was 50% off, and misses). The worst was four times too high, in a perfect layer that left its fragments no free site, and 3 more layers gave no value. The 10 chances that a precursor reacts at a collision were 4.2 decades off, too high in 8, which misses, and is no better than guessing one value for all (rev-vdW-DF2 was 4.0 decades off, too high in 8, and misses). About half of those references are our estimates from the dose that saturates a face, whereas the calculation is for its best site. The 12 chances that H₂ or CH₄ reacts at a collision with a metal were 1.6 decades off, too high in 12, which passes (rev-vdW-DF2 was 1.0 decades off, too high in 10, and passes). The 43 full layers' densities were 27% off, which misses. On metals the outcome was right for 42 of 43 molecules that react on heating, and 18 of 27 that leave whole, which misses. Another 5 of its slowest cases hadn't ended. No rate was checked for a precursor of Mo, Ru or Hf, on a native oxide, or for any precursor on a layer.", "Of 30 random early layers that were searched again, twice as hard and from another seed, 28 (nine on conductors) were compared in r²SCAN+rVV10, as the other two had since been given another form. The full layer's count changed in 10 (36%), by one molecule in seven and by two in three, so its density is rough. At the same coverage the mean energy of adding moved by 0.05 eV on average (4% of its mean size), either way. The first molecule's moved by over 0.1 eV in five, and by 0.69 eV (32%) at most.", "This is one patch of 1.2 nm² of one glass, whose sites differ from each other and from other patches'. Its top has tetrahedra that share an edge, which may be unusually reactive.", "Every molecule takes one form, that of the first on the clean face, and counts only if it lies about as close to the face as that. Later reactions, such as further bonds to the face or cross-links, are left out, as are the barriers to adding each molecule. The cell holds a whole number of molecules, so the density comes in steps of 0.86 per nm². A real layer has disorder and gaps that so small a cell can't show.", "Energies are electronic ones, extrapolated to no smearing, with no zero-point, thermal or entropy terms and no spin–orbit coupling. They hold for this slab and coverage, and the slab's size wasn't varied for this case.", "These are calculated steps on ideal slabs, and no forecast of whether or where a film grows, even where the methods agree. A rule that we built on such steps called 22 of 50 published cases of selective deposition rightly (44%), where always saying “no selectivity” gets 25.", "The Si₃N₄ slab isn't in its lowest form. The values here count from the slab as it was prepared, unless they say otherwise."], "coverages": {"about": "An energy of adding is the equation's, for each molecule that was added since the row before, and is negative where that is favourable. Heights are those of each molecule's top atom above the clean face's four highest heavy atoms. The hidden share and the widest opening (a circle's diameter) are of the molecules' van der Waals spheres, seen from straight above. The spacing is the mean distance to the nearest molecule's foot. Charges are Bader's, for each molecule's largest fragment. All but the energies are r²SCAN+rVV10's.", "in_order": [{"molecules": 0, "per_nm2": 0.0, "protons_on_the_face": {"N–H": 15}, "dipole_e_Å": 0.48, "levels_from_the_vacuum_eV": {"highest_filled": -4.53, "lowest_empty": -0.76}}, {"molecules": 1, "per_nm2": 0.9, "energy_of_adding_eV": {"r²SCAN+rVV10": 0.18, "rev-vdW-DF2": 0.14, "optB88-vdW": 0.08, "HSE06-D3(BJ)": 0.11, "ωB97M-V": 0.08}, "bonds_to_the_face": {"C–N": {"for_each_molecule": 1.0, "mean_Å": 1.46}}, "heights_Å": [1.8], "spacing_Å": 10.7, "hidden_share": 0.15, "widest_opening_Å": 10.5, "charge_e": 0.36, "protons_on_the_face": {"N–H": 14}, "dipole_e_Å": 0.45, "levels_from_the_vacuum_eV": {"highest_filled": -4.57, "lowest_empty": -0.74}}, {"molecules": 2, "per_nm2": 1.7, "bonds_to_the_face": {"C–N": {"for_each_molecule": 1.0, "mean_Å": 1.46}}, "heights_Å": [1.8, 2.7], "spacing_Å": 6.2, "hidden_share": 0.3, "widest_opening_Å": 6.1, "charge_e": 0.37, "protons_on_the_face": {"N–H": 13}, "dipole_e_Å": 0.45, "levels_from_the_vacuum_eV": {"highest_filled": -4.57, "lowest_empty": -0.69}}, {"molecules": 3, "per_nm2": 2.6, "bonds_to_the_face": {"C–N": {"for_each_molecule": 1.0, "mean_Å": 1.45}}, "heights_Å": [1.8, 2.5, 3.9], "spacing_Å": 3.6, "hidden_share": 0.42, "widest_opening_Å": 5.7, "charge_e": 0.37, "protons_on_the_face": {"N–H": 12}, "dipole_e_Å": 0.44, "levels_from_the_vacuum_eV": {"highest_filled": -4.59, "lowest_empty": -0.68}}, {"molecules": 4, "per_nm2": 3.4, "bonds_to_the_face": {"C–N": {"for_each_molecule": 1.0, "mean_Å": 1.46}}, "heights_Å": [1.8, 2.4, 2.5, 3.9], "spacing_Å": 3.7, "hidden_share": 0.56, "widest_opening_Å": 3.9, "charge_e": 0.37, "protons_on_the_face": {"N–H": 11}, "dipole_e_Å": 0.44, "levels_from_the_vacuum_eV": {"highest_filled": -4.58, "lowest_empty": -0.64}}, {"molecules": 5, "per_nm2": 4.3, "bonds_to_the_face": {"C–N": {"for_each_molecule": 1.0, "mean_Å": 1.46}}, "heights_Å": [2.3, 2.5, 2.7, 2.9, 3.9], "spacing_Å": 3.8, "hidden_share": 0.69, "widest_opening_Å": 3.1, "charge_e": 0.38, "protons_on_the_face": {"N–H": 10}, "dipole_e_Å": 0.43, "levels_from_the_vacuum_eV": {"highest_filled": -4.6, "lowest_empty": -0.63}}, {"molecules": 6, "per_nm2": 5.2, "is": "the full layer", "bonds_to_the_face": {"C–N": {"for_each_molecule": 1.0, "mean_Å": 1.46}}, "heights_Å": [2.1, 2.3, 2.5, 2.7, 3.0, 3.9], "spacing_Å": 3.6, "hidden_share": 0.79, "widest_opening_Å": 2.7, "charge_e": 0.38, "protons_on_the_face": {"N–H": 9}, "dipole_e_Å": 0.42, "levels_from_the_vacuum_eV": {"highest_filled": -4.63, "lowest_empty": -0.58}}, {"molecules": 7, "per_nm2": 6.0, "is": "one more than the full layer", "bonds_to_the_face": {"C–N": {"for_each_molecule": 1.0, "mean_Å": 1.45}}, "heights_Å": [1.9, 2.2, 2.6, 2.7, 2.9, 3.0, 3.9], "spacing_Å": 3.6, "hidden_share": 0.86, "widest_opening_Å": 2.3, "charge_e": 0.38, "protons_on_the_face": {"N–H": 8}, "dipole_e_Å": 0.43, "levels_from_the_vacuum_eV": {"highest_filled": -4.62, "lowest_empty": -0.55}}]}, "full_layer": {"criterion": "By our own criterion the layer is full once further molecules would each gain over 0.5 eV less than the first, on average. That is the least limit that we use.", "molecules": 6, "per_nm2": 5.2, "count_by_each_method_among_the_listed_coverages": {"r²SCAN+rVV10": 6, "rev-vdW-DF2": 6, "optB88-vdW": 6, "HSE06-D3(BJ)": 6, "ωB97M-V": 6}}, "values": [{"quantity": "the energy of adding the first molecule", "eV": {"r²SCAN+rVV10": 0.18, "rev-vdW-DF2": 0.14, "optB88-vdW": 0.08, "HSE06-D3(BJ)": 0.11, "ωB97M-V": 0.08}, "agreement": "The slab's 5 methods with dispersion agree on the sign, and span 0.10 eV, or 56% of r²SCAN+rVV10's value."}, {"quantity": "the mean energy of adding a molecule, up to the full layer", "eV": {"r²SCAN+rVV10": 0.25, "rev-vdW-DF2": 0.22, "optB88-vdW": 0.17, "HSE06-D3(BJ)": 0.19, "ωB97M-V": 0.15}, "agreement": "The slab's 5 methods with dispersion agree on the sign, and span 0.10 eV, or 40% of r²SCAN+rVV10's value."}], "structure": {"about": "The full layer as r²SCAN+rVV10 relaxed it, in Å, without the hydrogens on carbon. The vacuum lies along +z.", "cell_in_the_plane": [[10.73, 0.0], [0.59, 10.85]], "molecules": ["C 1.49 4.71 16.44; C 2.15 4.67 15.07", "C -0.41 7.81 15.68; C 0.96 8.18 15.14", "C 0.73 0.78 17.23; C 1.61 1.19 16.06", "C 5.62 2.85 16.23; C 5.20 3.02 14.77", "C 5.44 6.71 15.71; C 6.36 6.32 14.57", "C 8.20 0.38 15.31; C 7.21 -0.15 14.30"], "atoms_of_the_face_that_they_are_bonded_to": "N 7.36 0.38 12.94; N 0.87 8.84 13.86; N 6.28 2.88 13.82; N 1.18 4.81 13.99; N 7.04 7.50 14.03; N 0.82 1.54 14.90"}, "notes_on_the_results": {"doubts": ["By r²SCAN+rVV10 this form wouldn't be taken up in 100 s at 100 Pa and then stay for a second, between 100 and 300 °C, so the layer may not form.", "At 200 °C, with the inhibitor at 100 Pa and what it gives off at 0.1 Pa, this layer's free energy is about 0.3 eV a cell above that of a layer of 1 molecule, by r²SCAN+rVV10 and a lone molecule's thermal terms. So it would fill only with more of the inhibitor, or less of that gas."]}, "run_times": ["search for a layer's packing with the learned potential PET-MAD and D3(BJ), 9 runs (112 to 168 atoms): 216 to 454 s each on 32 vCPUs (AMD EPYC, Intel Xeon).", "r²SCAN+rVV10 relaxation, with the learned potential PET-MAD choosing the steps, 3 runs (105 to 135 atoms): 18 to 71 s each on 16 vCPUs (AMD EPYC).", "r²SCAN+rVV10 single point, with a search for lower electronic states, 11 runs (105 to 153 atoms): 36 to 112 s each on 16 vCPUs (AMD EPYC, Intel Xeon).", "anneals by molecular dynamics, and relaxations with a learned potential, and not DFT, 8 runs (111 to 153 atoms): 54 to 134 s each on one shared H100.", "r²SCAN+rVV10 start of a relaxation, with the learned potential PET-MAD choosing the steps, 40 runs (111 to 153 atoms): 21 to 120 s each on 16 vCPUs (AMD EPYC, Intel Xeon).", "r²SCAN+rVV10 relaxation of a molecule in the DFT code, with the learned potential PET-MAD choosing the steps, 2 runs (2 to 8 atoms): 22 to 34 s each on 8 vCPUs (AMD EPYC, Intel Xeon).", "r²SCAN+rVV10 single point of a molecule in the DFT code, with a search for lower electronic states, 2 runs (2 to 8 atoms): 16 to 34 s each on 8 vCPUs (AMD EPYC).", "search for a layer's weakest molecule with the learned potential PET-MAD and D3(BJ) (147 atoms): 79 s on 16 vCPUs (AMD EPYC).", "rev-vdW-DF2 single point, with a search for lower electronic states, 8 runs (105 to 147 atoms): 21 to 134 s each on 16 vCPUs (AMD EPYC, Intel Xeon).", "optB88-vdW single point, with a search for lower electronic states, 8 runs (105 to 147 atoms): 32 to 127 s each on 16 vCPUs (AMD EPYC, Intel Xeon).", "HSE06-D3(BJ) single point, with a search for lower electronic states (105 atoms): 17 s on one H200.", "ωB97M-V single point, with a search for lower electronic states (105 atoms): 17 s on one H200.", "HSE06-D3(BJ) single point, with a search for lower electronic states, 7 runs (111 to 147 atoms): 109 to 391 s each on 16 vCPUs (AMD EPYC, Intel Xeon).", "ωB97M-V single point, with a search for lower electronic states, 7 runs (111 to 147 atoms): 325 to 826 s each on 16 vCPUs (AMD EPYC, Intel Xeon).", "rev-vdW-DF2 single point of a molecule in the DFT code, with a search for lower electronic states, 2 runs (2 to 8 atoms): 21 to 25 s each on 8 vCPUs (AMD EPYC, Intel Xeon).", "optB88-vdW single point of a molecule in the DFT code, with a search for lower electronic states, 2 runs (2 to 8 atoms): 15 to 20 s each on 8 vCPUs (AMD EPYC).", "HSE06-D3(BJ) single point of a molecule in the DFT code, with a search for lower electronic states, 2 runs (2 to 8 atoms): 22 to 29 s each on 8 vCPUs (AMD EPYC, Intel Xeon).", "ωB97M-V single point of a molecule in the DFT code, with a search for lower electronic states, 2 runs (2 to 8 atoms): 41 to 104 s each on 8 vCPUs (AMD EPYC, Intel Xeon)."]}